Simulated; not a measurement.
{"formula": "Ti2Fe5SiB2", "space_group": "P4/mbm", "property": "Bader charges", "method": {"name": "r²SCAN, with Bader's analysis of the density", "program": "our DFT code", "known_error": "In our tests on over 100 crystals, our DFT code's and VASP's mean charges of an element differed by 0.01 e in the median, and by about 0.3 e at most, in perchlorates, where our DFT code's match a calculation with all the electrons."}, "notes": ["Sites are numbered by element in the order of the structure's list, and are given only where an element's atoms differ by 0.05 e or more.", "A Bader charge is not an oxidation state: in a salt it's usually smaller, and in an alloy it also counts how the atoms share the space.", "Our own script averages the atoms' charges, and gives any maximum of the density on a bond between two like atoms of a non-metal or metalloid to those atoms.", "Electrons between the atoms, as in an electride, count as an atom's unless the density has a maximum there.", "The remaining notes are on the crystal's structure and ground state.", "r²SCAN puts the magnetic metals Cr, Fe and Co too low in energy beside many of their compounds, so one that has been made can seem unstable, most of all where that element is among its competing phases.", "r²SCAN can give a metal moments that are too large, or that the real one lacks, and can choose the wrong order."], "values": {"mean_charges_e": {"Ti": 1.47, "Fe": -0.3, "Si": 0.05, "B": -0.73}, "charges_of_unlike_sites_e": {"Fe1": -0.24, "Fe2": -0.32}, "mean_basin_volumes_Å3": {"Ti": 8.8, "Fe": 11.3, "Si": 11.8, "B": 8.1}}, "structure": {"cell": {"a": 8.449, "c": 2.854}, "sites": [["Ti", "4g", 0.1756, 0.6756, 0], ["Fe", "2c", 0, 0.5, 0.5], ["Fe", "8j", 0.0673, 0.2135, 0.5], ["Si", "2a", 0, 0, 0], ["B", "4g", 0.3771, 0.8771, 0]], "relaxed_in": "r²SCAN", "starting_structure": "a calculated one from the Alexandria database"}, "ground_state": {"method": "r²SCAN", "program": "our DFT code", "energy_above_hull_meV_per_atom": 154, "magnetic_order": "antiferromagnetic"}, "run_times": {"this_property": ["Our DFT code, r²SCAN single point with Bader charges (40 atoms, 250 k-points, spin-polarised): 7.3 min on 16 vCPUs (Intel Xeon)."]}}